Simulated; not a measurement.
{"material": "amorphous Al₅₀Si₅₀ oxynitride with 38% N", "family": "silicate glasses and oxynitrides", "design": {"base": "Al", "second": "Si", "second_percent": 50, "third": null, "third_percent": 0, "fourth": null, "fourth_percent": 0, "nitrogen": 38}, "nominal_atomic_percent": {"Al": 20.24, "N": 22.62, "O": 36.9, "Si": 20.24}, "method": "One cell of this glass, which learned potentials quenched from the melt and DFT then relaxed. One cell's values scatter about the glass's. Springs kept the hot anions from pairing. So fast a quench leaves more disorder than a real glass has, and the composition may really crystallise or unmix. VASP then calculated the cells in r²SCAN+rVV10 at one k-point, without spin. A cell counts as relaxed if no force is over 0.15 eV/Å. A learned potential proposes how the ions follow a strain or a field, and directions in which it slides are pinned. That can leave one cell's modulus a fifth too high. The moduli are Voigt's averages, an upper bound. Neighbours are counted within 1.32 times the cation's usual distance to its three nearest anions, and their means are over the cations. The mean bond length averages each kind of bond's median. The formation energy is from the elements' crystals and molecules, whose runs had their own cutoff and k-meshes, with no correction. The electrons' responses are plain r²SCAN's. The spectrum is of independent electrons on a finer mesh, with the empty bands raised by HSE06's shift. Tauc's line is fitted where α is 30,000 to 200,000 per cm, and no gap is given where it ends well below the cells' lowest transitions. The index is at 633 nm, from ε∞ in a finite field, with that spectrum's dispersion.", "check_against_measurements": {"summary": "Against measurements on dense films and bulk glasses of oxides and oxynitrides, this method's mean error, and its root-mean-square error in a change, were: density 1% low and 5% (45 cases); Young's modulus 18% low and 21% (29 cases); index 1% high and 3% (34 cases); dielectric constant κ 3% low and 37% (76 cases); Tauc gap 13% low and 23% (31 cases, and 1 with no value). Over amorphous materials of all sorts, they were 1% high and 2% for 50 bond lengths, and 1% high and 13% for 53 coordination numbers. No formation energy or thermal conductivity was compared.", "properties": {"density": {"bar": "met", "least_change_taken_as_resolved": "12%"}, "Young's modulus": {"bar": "missed, with an error in a change of 21% (23% among films), against a bar of 11% and 64% for predicting no change", "least_change_taken_as_resolved": "26%"}, "refractive index": {"bar": "missed, with an error in a change of 4.1% among films, against a bar of 3.5% and 19% for predicting no change", "least_change_taken_as_resolved": "7%"}, "dielectric constant κ": {"bar": "missed, with an error in a change of 37% (45% among films), against a bar of 15% and 90% for predicting no change", "least_change_taken_as_resolved": "57%"}, "Tauc gap": {"bar": "missed, with an error in a change of 23%, against a bar of 9% and 39% for predicting no change", "least_change_taken_as_resolved": "26%"}, "mean bond length": {"bar": "missed, with an error in a change of 2.7% among films, against a bar of 2% and 22% for predicting no change", "least_change_taken_as_resolved": "4%"}, "mean coordination number": {"bar": "missed, with an error in a change of 13% (15% among films), against a bar of 10% and 69% for predicting no change", "least_change_taken_as_resolved": "17%"}}}, "atoms_in_the_cell": {"Al": 21, "N": 23, "O": 37, "Si": 20}, "density_g_per_cm3": 3.007, "youngs_modulus_gpa": 164.505, "mean_coordination": 4.073, "mean_bond_length_angstrom": 1.753, "formation_energy_ev_per_atom": -2.281, "static_dielectric_constant": 8.077, "refractive_index": 1.805, "tauc_gap_ev": 4.915, "bulk_modulus_gpa": 127.436, "shear_modulus_gpa": 64.017, "electronic_dielectric_constant": 3.19, "hse06_gap_between_levels_at_gamma_ev": 4.141, "failures": [], "structure_from_the_learned_potential": {"cubic_cell_side_angstrom": 10.412, "positions_angstrom": {"Al": [[1.98, 1.159, 6.951], [5.432, 8.193, 6.526], [4.417, 10.125, 0.902], [5.431, 9.947, 8.451], [7.636, 1.528, 8.734], [3.15, 7.522, 8.605], [0.498, 3.273, 8.133], [1.233, 5.88, 6.413], [2.112, 2.229, 4.076], [1.637, 5.275, 3.955], [2.926, 4.895, 10.25], [6.7, 5.985, 4.746], [1.481, 9.476, 10.345], [4.91, 1.955, 3.01], [2.838, 7.511, 1.549], [6.944, 1.442, 1.545], [8.214, 9.645, 6.812], [5.808, 2.46, 7.01], [2.999, 3.992, 6.588], [7.046, 8.418, 0.104], [4.15, 6.486, 5.061]], "N": [[0.135, 5.62, 5.016], [6.619, 5.045, 8.938], [8.693, 0.789, 7.461], [9.77, 3.297, 2.456], [9.968, 8.831, 3.731], [0.61, 1.161, 3.918], [1.71, 1.942, 8.553], [8.361, 5.064, 0.808], [7.836, 9.857, 5.057], [5.551, 6.331, 6.362], [4.615, 8.579, 4.831], [5.229, 6.31, 3.496], [7.594, 3.099, 7.254], [3.821, 5.864, 8.834], [4.185, 8.701, 2.064], [2.769, 5.464, 5.417], [8.097, 7.138, 4.845], [1.914, 3.727, 3.081], [0.992, 4.815, 0.518], [9.455, 3.985, 9.028], [7.864, 1.118, 0.024], [8.467, 2.02, 4.733], [4.679, 3.809, 7.176]], "O": [[1.304, 2.153, 0.947], [4.638, 3.68, 3.21], [7.968, 4.944, 3.716], [5.91, 1.459, 5.599], [8.842, 0.767, 2.334], [6.556, 9.282, 7.254], [8.399, 9.06, 0.944], [10.323, 2.744, 6.567], [7.134, 3.003, 2.254], [5.104, 1.291, 1.345], [5.838, 1.247, 8.348], [2.104, 9.348, 4.208], [9.71, 6.547, 2.65], [6.855, 8.541, 2.988], [4.296, 8.639, 7.855], [9.541, 8.341, 7.356], [0.639, 10.016, 6.147], [1.146, 8.46, 1.476], [5.64, 9.517, 10.136], [1.826, 6.868, 3.077], [5.704, 4.621, 1.079], [3.596, 1.014, 3.836], [1.392, 9.524, 8.55], [3.247, 0.088, 6.303], [2.911, 0.333, 0.078], [6.344, 6.961, 0.646], [2.415, 2.508, 5.804], [3.507, 5.748, 1.429], [2.681, 8.027, 10.198], [1.563, 4.602, 7.586], [3.363, 3.204, 10.268], [8.57, 5.866, 7.362], [1.624, 7.46, 7.201], [7.664, 7.889, 8.965], [9.946, 6.624, 9.479], [6.358, 0.879, 3.258], [0.063, 0.035, 0.148]], "Si": [[8.852, 2.138, 6.427], [0.419, 7.728, 2.715], [2.357, 1.938, 10.12], [9.215, 6.048, 4.169], [7.135, 0.932, 4.684], [5.153, 5.253, 7.926], [8.883, 7.115, 8.357], [9.556, 1.85, 3.388], [5.283, 8.125, 3.181], [0.728, 8.844, 7.316], [0.617, 9.982, 4.425], [0.931, 3.542, 1.718], [8.182, 8.619, 4.02], [8.292, 4.083, 2.213], [4.751, 5.029, 2.308], [3.489, 9.984, 4.793], [9.032, 0.122, 0.754], [9.861, 5.123, 10.251], [8.065, 4.465, 8.146], [6.762, 5.481, 0.202]]}}, "structure_relaxed_by_dft": {"cubic_cell_side_angstrom": 10.409, "positions_angstrom": {"Al": [[1.974, 1.159, 6.944], [5.414, 8.192, 6.528], [4.417, 10.127, 0.899], [5.39, 9.95, 8.442], [7.623, 1.532, 8.725], [3.13, 7.51, 8.6], [0.504, 3.275, 8.133], [1.229, 5.877, 6.408], [2.117, 2.233, 4.075], [1.644, 5.274, 3.949], [2.938, 4.892, 10.249], [6.693, 5.974, 4.758], [1.478, 9.471, 10.345], [4.916, 1.949, 3.02], [2.836, 7.509, 1.544], [6.941, 1.437, 1.546], [8.19, 9.627, 6.823], [5.796, 2.46, 7.002], [3.001, 3.992, 6.582], [7.042, 8.427, 0.091], [4.147, 6.494, 5.06]], "N": [[0.139, 5.606, 5.008], [6.623, 5.047, 8.941], [8.686, 0.775, 7.465], [9.777, 3.307, 2.462], [9.966, 8.825, 3.738], [0.616, 1.166, 3.915], [1.716, 1.943, 8.551], [8.364, 5.063, 0.808], [7.824, 9.849, 5.065], [5.549, 6.333, 6.357], [4.613, 8.576, 4.825], [5.226, 6.308, 3.496], [7.586, 3.085, 7.26], [3.82, 5.858, 8.84], [4.182, 8.704, 2.06], [2.77, 5.466, 5.417], [8.093, 7.129, 4.84], [1.938, 3.73, 3.072], [1.0, 4.812, 0.514], [9.459, 3.993, 9.019], [7.859, 1.122, 0.02], [8.465, 2.015, 4.736], [4.682, 3.82, 7.165]], "O": [[1.313, 2.149, 0.954], [4.653, 3.675, 3.221], [7.962, 4.938, 3.715], [5.899, 1.47, 5.584], [8.839, 0.776, 2.331], [6.526, 9.289, 7.255], [8.397, 9.057, 0.941], [10.326, 2.718, 6.575], [7.142, 2.995, 2.254], [5.096, 1.294, 1.35], [5.819, 1.251, 8.341], [2.106, 9.34, 4.206], [9.714, 6.541, 2.648], [6.853, 8.54, 2.993], [4.269, 8.629, 7.854], [9.541, 8.329, 7.333], [0.647, 10.016, 6.146], [1.147, 8.474, 1.482], [5.629, 9.512, 10.124], [1.829, 6.864, 3.067], [5.71, 4.624, 1.088], [3.593, 1.012, 3.835], [1.382, 9.52, 8.552], [3.244, 0.089, 6.302], [2.908, 0.327, 0.075], [6.353, 6.967, 0.64], [2.418, 2.508, 5.801], [3.511, 5.749, 1.428], [2.662, 8.01, 10.193], [1.562, 4.599, 7.574], [3.373, 3.199, 10.282], [8.56, 5.862, 7.355], [1.621, 7.455, 7.204], [7.677, 7.917, 8.948], [9.946, 6.626, 9.469], [6.36, 0.865, 3.252], [0.066, 0.037, 0.152]], "Si": [[8.85, 2.123, 6.431], [0.419, 7.732, 2.716], [2.36, 1.935, 10.116], [9.214, 6.045, 4.168], [7.13, 0.927, 4.683], [5.149, 5.257, 7.929], [8.883, 7.114, 8.344], [9.556, 1.856, 3.389], [5.282, 8.122, 3.172], [0.726, 8.843, 7.312], [0.62, 9.982, 4.419], [0.943, 3.543, 1.719], [8.178, 8.614, 4.03], [8.293, 4.083, 2.214], [4.75, 5.027, 2.316], [3.495, 9.975, 4.791], [9.026, 0.129, 0.749], [9.864, 5.121, 10.249], [8.061, 4.456, 8.144], [6.767, 5.481, 0.206]]}}, "run_times": ["melt and quench on the learned potential PET-MAD-S 1.6 (with VASP's single points, to correct its pressure), 6 runs (99 to 101 atoms): 5,955 to 6,715 s each on 4 vCPUs (AMD EPYC).", "r²SCAN+rVV10 relaxation in VASP, 6 runs (99 to 101 atoms): 149 to 371 s each on 16 vCPUs (AMD EPYC, Intel Xeon).", "r²SCAN response to a field in VASP, 4 runs (99 to 101 atoms): 390 to 828 s each on 16 vCPUs (AMD EPYC, Intel Xeon).", "r²SCAN+rVV10 force constants in VASP, 4 runs (99 to 101 atoms): 306 to 423 s each on 16 vCPUs (AMD EPYC, Intel Xeon).", "r²SCAN+rVV10 elastic constants in VASP, 6 runs (99 to 101 atoms): 430 to 1,386 s each on 16 vCPUs (AMD EPYC, Intel Xeon).", "HSE06 levels in VASP, 4 runs (99 to 101 atoms): 88 to 123 s each on 16 vCPUs (AMD EPYC).", "r²SCAN optical spectrum in VASP, 4 runs (99 to 101 atoms): 308 to 731 s each on 16 vCPUs (AMD EPYC, Intel Xeon)."]}